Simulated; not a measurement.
{"material": "amorphous Ge₄₀S₃₂Se₂₈", "nominal_atomic_percent": {"Ge": 40.0, "S": 32.0, "Se": 28.0}, "how_its_cells_were_made": "A learned potential (a NEP) cooled 6 melts of about 100 atoms (starting temperature 1200 K) at 0.7 K/ps, under 0.3 GPa, and another, PET-MAD, annealed them. VASP, in r²SCAN+rVV10 without spin, then relaxed each glass's atoms and volume at 0 K. The melts were cooled under a load, which was chosen to bring six trial glasses near their measured densities. So fast a quench leaves more disorder than a real glass has, and the composition may really crystallise or unmix.", "cell": "Number 1 of 6. One cell's values scatter about the glass's.", "atoms_in_the_cell": {"Ge": 40, "S": 32, "Se": 28}, "structure": {"method": "A learned potential's quench, last relaxed in r²SCAN+rVV10 by our DFT code.", "cubic_cell_side_angstrom": 13.825, "positions_angstrom": {"Ge": [[11.56, 12.58, 11.88], [4.49, 13.73, 10.11], [13.62, 4.98, 11.67], [11.63, 2.04, 12.94], [11.18, 8.5, 12.49], [0.02, 3.77, 6.77], [8.12, 3.34, 13.72], [1.16, 11.29, 3.69], [12.47, 10.15, 9.25], [11.43, 5.7, 0.54], [8.99, 10.74, 10.35], [5.99, 0.43, 13.4], [13.55, 11.53, 0.81], [7.33, 5.17, 10.68], [3.97, 2.12, 2.06], [9.79, 12.61, 5.5], [3.17, 12.24, 6.66], [10.63, 1.86, 7.91], [13.76, 0.85, 1.64], [13.52, 8.67, 5.93], [5.86, 11.15, 12.05], [6.65, 7.23, 5.59], [7.54, 3.85, 7.24], [5.87, 8.8, 3.82], [1.86, 1.21, 8.29], [8.93, 10.01, 2.72], [4.92, 1.6, 6.76], [2.64, 5.77, 2.49], [10.06, 8.5, 5.4], [6.9, 10.69, 6.64], [5.34, 4.69, 1.11], [0.07, 4.09, 2.87], [3.0, 13.01, 0.44], [3.44, 8.64, 6.33], [6.3, 7.92, 10.89], [10.09, 11.61, 0.0], [11.22, 2.04, 4.58], [4.92, 7.24, 0.55], [7.9, 1.95, 4.31], [13.66, 6.97, 9.23]], "S": [[5.7, 1.12, 4.79], [0.16, 9.03, 10.39], [13.69, 2.21, 8.42], [4.11, 1.58, 13.47], [11.87, 10.08, 0.68], [5.46, 6.09, 9.91], [6.84, 9.72, 9.73], [1.62, 12.87, 8.3], [6.2, 8.83, 1.64], [2.76, 1.91, 6.35], [11.42, 1.2, 1.13], [5.19, 13.45, 7.92], [7.05, 10.71, 4.21], [9.22, 7.78, 3.51], [7.8, 1.23, 0.64], [3.7, 9.24, 4.19], [3.47, 10.23, 7.84], [10.07, 7.35, 0.44], [5.5, 3.39, 7.98], [6.68, 3.5, 12.0], [1.71, 10.74, 1.39], [8.63, 12.13, 7.29], [8.08, 6.93, 11.82], [1.0, 5.75, 4.0], [10.63, 0.81, 11.42], [13.02, 12.65, 2.71], [4.86, 6.97, 6.87], [2.71, 7.5, 1.12], [11.74, 7.3, 6.25], [9.09, 9.85, 12.61], [8.43, 1.84, 6.72], [12.13, 12.31, 9.71]], "Se": [[4.6, 8.7, 12.37], [7.73, 5.12, 5.21], [2.83, 0.09, 2.74], [4.73, 5.39, 3.43], [6.66, 0.11, 11.11], [7.72, 4.84, 1.62], [10.27, 4.06, 12.73], [10.77, 10.64, 4.48], [1.64, 5.69, 10.45], [8.27, 8.43, 7.01], [11.57, 4.65, 2.64], [8.92, 4.71, 8.96], [1.86, 3.79, 1.24], [1.47, 7.36, 6.88], [13.82, 2.65, 12.26], [3.63, 11.79, 11.05], [3.15, 1.86, 10.18], [0.02, 12.97, 12.8], [8.9, 13.56, 3.58], [11.35, 3.82, 6.48], [13.77, 2.07, 4.13], [0.03, 9.06, 3.66], [5.52, 12.23, 0.71], [11.76, 5.67, 10.48], [13.17, 10.71, 7.02], [11.67, 0.11, 6.24], [13.57, 6.34, 13.67], [10.43, 8.96, 9.35]]}}, "density": {"method": "The volume that VASP's r²SCAN+rVV10 gave after the learned potential's quench.", "known_error": "It was about 4% under the measured density in 32 chalcogenide glasses and films.", "g_per_cm3": 3.86}, "thermal_conductivity": {"method": "Calculated by the harmonic theory of Allen and Feldman, in r²SCAN+rVV10 without spin, by our plane-wave PAW DFT code. That relaxed the cell's atoms again at its volume, to 0.003 eV/Å, and found its force constants by perturbation theory, at 300 eV and Γ. They were interpolated to 4×4×4 wavevectors, with the long-ranged forces of the Born charges. A mode's diffusivity sums its couplings to the others by the heat flux, and we gave that sum's delta function a Gaussian's standard deviation of 0.49 meV, which is four spacings of the lower half of the modes. The modes have Bose–Einstein statistics, and the structure is frozen at every temperature. Anharmonicity, the long free paths of sound waves, any electrons' heat and a film's interfaces are left out.", "known_error": "It usually reads low, and it failed its check on changes. For about 35 chalcogenide glasses and films at room temperature, it gave a median of about 0.75 of the measured value, and 0.6 to 1.15 for eight in ten. Most bulk selenides read about 0.7, as did Ge₂Sb₂Te₅, the best-measured film, while one laboratory's films and two Te-rich glasses mostly read high. It followed the changes among bulk Ge–Ga–Se glasses, but among like tellurides it did worse than assuming none. Other temperatures are unchecked, and many such glasses soften or crystallise below 600 K.", "at_300_k_w_per_m_k": 0.197, "along_x_y_and_z_at_300_k_w_per_m_k": [0.19, 0.23, 0.17], "by_temperature_w_per_m_k": {"100 K": 0.17, "150 K": 0.184, "200 K": 0.191, "250 K": 0.195, "300 K": 0.197, "400 K": 0.199, "500 K": 0.2, "600 K": 0.201}}, "dielectric_response": {"method": "Perturbation theory in r²SCAN+rVV10 by our DFT code, on one shifted k-point, with the ions' part from the harmonic modes at Γ. One soft mode can dominate that part in a cell.", "known_error": "These weren't checked against measurements, and defect levels in a quenched cell's gap can inflate them. In 99 chalcogenide cells the electronic constant was a median 6% above that of a method in VASP, and the static one 9%.", "electronic_dielectric_constant": 7.44, "static_dielectric_constant": 14.3, "mean_born_charges_e": {"Ge": 2.44, "S": -1.75, "Se": -1.48}}, "run_times": ["r²SCAN+rVV10 relaxation, perturbation theory with a field and Allen–Feldman sums in our DFT code (100 atoms): 758 s on 16 vCPUs (AMD EPYC)."]}